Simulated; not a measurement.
{"formula": "Y6CoTe5", "space_group": "C2/m", "property": "band gap", "method": {"name": "HSE06, without phonons or spin–orbit coupling", "program": "dft", "known_error": "In our tests on 44 magnetic insulators of 3d metals, HSE06 missed the measured gap, mostly an edge of absorption, by 0.7 eV on average, and was usually too wide."}, "notes": ["Whether the gap is direct is judged in the zone of the magnetic cell, which is twice as large as the crystal's primitive cell and folds its bands.", "Spin–orbit coupling, which is left out, may narrow or close this gap.", "In our tests on 257 tellurides, it took 0.2 eV off the gap in the median, and up to 0.6.", "HSE06 can open a false gap in a magnetic chalcogenide, pnictide or intermetallic compound of V, Cr, Fe, Co or Ni that is really a metal, or make a real gap far too wide: in one of our tests three times the measured one.", "HSE06 with spin–orbit coupling isn't set up here for magnets.", "The remaining notes are on the crystal's structure and ground state.", "r²SCAN+rVV10 can give a metal moments that are too large, or that the real one lacks, and can choose the wrong order."], "caution": "Some of these results are doubtful; see the notes after them.", "values": {"band_gap_eV": 0.05, "gap_type": "indirect", "least_direct_gap_eV": 0.19, "band_gap_with_spin_orbit_eV": null, "sizes_of_the_largest_moments_within_atomic_spheres_μB": {"Co": 1.5, "Y": 0.12}}, "structure": {"cell": {"a": 7.528, "b": 13.003, "c": 7.464, "beta": 109.84}, "sites": [["Y", "4i", 0.213, 0, 0.7702], ["Y", "8j", 0.2129, 0.1438, 0.2158], ["Co", "2a", 0, 0, 0], ["Te", "2d", 0, 0.5, 0.5], ["Te", "4g", 0, 0.3359, 0], ["Te", "4h", 0, 0.1807, 0.5]], "relaxed_in": "r²SCAN+rVV10", "starting_structure": "a guess, made by putting other elements into another crystal's structure, and relaxing or resizing it with learned potentials"}, "ground_state": {"method": "r²SCAN+rVV10", "program": "dft", "energy_above_hull_meV_per_atom": 0, "band_gap_eV": 0.0, "band_gap_with_spin_orbit_eV": 0.0, "magnetic_order": "antiferromagnetic"}, "notes_on_the_results": {"notes": ["The moments change markedly in HSE06: one on Co is 1.50 μB, against 0.63 μB in r²SCAN+rVV10."]}, "run_times": {"this_property": ["HSE06 single point with band energies, 7 runs (24 atoms, 18 k-points, spin-polarised): from 88 s (bands at 5 k-points) to 1.9 min (bands at 9 k-points) on 32 vCPUs (AMD EPYC), summing to 12 min.", "PBEsol+U single point, 6 runs (24 atoms, 4 k-points, spin-polarised): 15 to 24 s each on 4 vCPUs (AMD EPYC), summing to 1.9 min.", "PBEsol+U search for the lowest filling of the orbitals (24 atoms, 4 k-points, spin-polarised, light settings): 1.7 min on 4 vCPUs (AMD EPYC).", "Together these used 6.7 vCPU-hours."]}}